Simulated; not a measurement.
{"formula": "Sr2MnTiO6", "space_group": "Fm-3m", "property": "band gap and magnetic moments under pressure", "method": {"name": "r²SCAN+U (U = 1.7 eV on Mn and 1.4 eV on Ti), from cells of slightly less and more volume with the shape and atoms relaxed, at 0 K", "program": "dft", "known_error": "In our tests of r²SCAN on nine mostly stiff crystals without moments, the gap's dE/d ln V was on average 1.0 eV from the measured one and its dE/dP 7 meV per GPa, though a soft crystal's error per GPa can be many times that, and those tests say nothing of a magnet's slopes."}, "notes": ["The remaining notes are on the crystal's structure and ground state.", "In our tests on oxides, the gap in r²SCAN with a U missed measured ones by 0.5 eV on average, and was about as often too wide as too narrow.", "r²SCAN+U can choose the wrong magnetic order, or give one to a crystal that really has none."], "caution": "The crystal's structure or ground state is in some doubt; see the notes after the results.", "values": {"gap_slope_with_pressure_meV_per_GPa": 35.4, "gap_slope_with_log_volume_eV": -6.7, "least_direct_gap_slope_with_log_volume_eV": -6.7, "log_moment_slope_with_log_volume": 0.48, "hydrostatic_bulk_modulus_GPa": 189}, "structure": {"cell": {"a": 7.702}, "sites": [["Sr", "8c", 0.25, 0.25, 0.25], ["Mn", "4a", 0, 0, 0], ["Ti", "4b", 0.5, 0.5, 0.5], ["O", "24e", 0.2465, 0, 0]], "relaxed_in": "r²SCAN+U (U = 1.7 eV on Mn and 1.4 eV on Ti)", "starting_structure": "a calculated one from the Materials Project"}, "ground_state": {"method": "r²SCAN+U", "program": "dft", "energy_above_hull_meV_per_atom": 0, "band_gap_eV": 1.63, "magnetic_order": "antiferromagnetic"}, "notes_on_the_results": {"notes": ["With 2% less and more volume (steps of 0.02 in ln V), and the shape and atoms relaxed, in the same magnetic order, the pressure changes by +3.96 and −3.61 GPa, which is a bulk modulus of 189 GPa.", "The r²SCAN+U gap changes by +135 meV when squeezed and by −133 meV when stretched, so dE/d ln V is −6.70 eV and dE/dP is 35.4 meV per GPa.", "The gap stays direct, so the least direct gap has nearly the same slope.", "The integral of the spin density's size, which is 0.33 μB per atom, changes by −0.91% when squeezed and by +1.00% when stretched, so d ln m/d ln V is 0.48.", "The remaining notes are on the crystal's structure and ground state.", "In rougher runs, whose k-points may differ, another magnetic order has nearly the lowest one's energy, and a gap in r²SCAN+U that is about 0.5 eV wider."]}, "run_times": {"this_property": ["r²SCAN+U relaxation in a fixed cell, 5 runs (20 atoms, 245 k-points, spin-polarised): from 14 s (1 step) to 19 s (3 steps) on 16 vCPUs (AMD EPYC), summing to 80 s.", "r²SCAN+U single point with band energies, 3 runs (20 atoms, 245 k-points, bands at 29 k-points, spin-polarised): 18 to 19 s each on 16 vCPUs (AMD EPYC), summing to 56 s.", "Together these used 36 vCPU-minutes."]}}